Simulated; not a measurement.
{"formula": "SrGa", "space_group": "Pnma", "property": "orbital make-up of the electronic states", "method": {"name": "r²SCAN, with Löwdin's projections of the states", "program": "our DFT code", "known_error": "In our tests on 61 crystals, our DFT code and VASP agreed within 0.05 eV on a centre and 1 point on a share nine times in ten, but another choice of orbitals often changes a share by 10 to 60% of itself, and typically moves a centre by 0.1 eV, or by 0.3 for an early metal's d and 0.7 for a metal's p."}, "notes": ["Our DFT code projects the states on free atoms' orbitals, made orthogonal by Löwdin's method, and our own script averages over energy, so counts and shares are approximate.", "A shell's centre is the mean energy of the middle 80% of its filled states, over all its element's atoms, and its marks are the means around their 10% and 90% points. Its count includes its share of the bonds, so a formally empty shell has one too.", "Energies are from the Fermi level, and states are counted down to −17 eV. A shell may have gaps between its marks, so its centre is a mean and needn't be a level. Weight in a distant band can pull a mark far out, and the centre too.", "Densities of states are of both spins, and are converged to about 5%, except beside narrow peaks and in dips. Those at the Fermi level are averaged over about 0.1 eV, so beside a steep edge they take in its tail.", "The rest of the states lies in shells that aren't named, such as most elements' outer s, or in no orbital, as between the atoms. Most metals' empty p shells aren't projected on, so their neighbours' counts and shares take in part of that weight.", "The empty d shell of Sr is projected on for the shares, and not for the counts.", "The d shell of Sr is wide enough to take in part of the neighbours' states, so its weight at the Fermi level can be too high."], "structure": {"cell": {"a": 8.825, "b": 4.43, "c": 6.412}, "sites": [["Sr", "4c", 0.1795, 0.25, 0.1242], ["Ga", "4c", 0.0219, 0.25, 0.6018]], "relaxed_in": "r²SCAN", "starting_structure": "a calculated one from the Alexandria database"}, "values": {"filled_shells": {"Ga 4s": {"electrons_per_atom": 1.4, "centre_eV": -5.88, "lower_mark_eV": -7.7, "upper_mark_eV": -2.9}, "Ga 4p": {"electrons_per_atom": 2.9, "centre_eV": -1.49, "lower_mark_eV": -5.0, "upper_mark_eV": -0.2}}, "states_at_the_fermi_level_per_eV_per_atom": 0.74, "mean_states_per_eV_per_atom_in_ranges_from_the_fermi_level": {"−1.5 to 0 eV": 0.69, "−0.3 to 0 eV": 0.89, "0 to 0.3 eV": 0.6, "0 to 1.5 eV": 0.6}, "shares_at_the_fermi_level_percent": {"Ga 4p": 51, "Sr 4d": 40, "Ga 4s": 1, "the rest": 7}, "states_at_the_fermi_level_per_eV_per_atom_of_its_element": {"Sr 4d": 0.6, "Ga 4s": 0.018, "Ga 4p": 0.76}}, "ground_state": {"method": "r²SCAN", "program": "our DFT code", "energy_above_hull_meV_per_atom": 27, "magnetic_order": "none"}, "notes_on_the_results": {"notes": ["Within 1.5 eV of the Fermi level the density of states, per eV and atom and averaged over about 0.1 eV, is highest (0.95) at −0.15 eV. It stays above half of that from −1.43 to +0.58 eV. Within 1.5 eV of the Fermi level it is lowest (0.34) at +0.75 eV."]}, "run_times": {"this_property": ["Our DFT code, r²SCAN single point with density of states, 2 runs (8 atoms, 192 k-points, 1,200-point k-mesh for the density of states): 22 to 29 s each on 16 vCPUs.", "Of these, the runs added for the analysis of the shells (methods run: r²SCAN) used 7.7 vCPU-minutes.", "Of these, the runs added for the analysis of the Fermi level (methods run: r²SCAN) used 5.9 vCPU-minutes.", "A calculation may also rest on runs that weren't added for it."]}}